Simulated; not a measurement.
{"formula": "SrCa2CuF8", "space_group": "P-1", "property": "magnetic ground state among collinear orders", "method": {"name": "r²SCAN", "program": "dft", "known_error": "On insulators without a U in our tests, it told rightly whether a magnet has a net moment or is an antiferromagnet in 124 of 135, missed measured ordered moments by 0.4 μB on average, and gave an order to 9 of 22 that really have none. Its competing phases and elements may have used one too. Put on one zero, their energies agreed within 0.13 meV per atom in nine of ten, but about one magnetic run in fifty ended in another state."}, "notes": ["The moments are spins alone, and a site's is that within a sphere whose radius is about 0.4 of its atom's shortest bond.", "A label such as F2 counts that element's sites, in the structure's order."], "caution": "Some of these results are doubtful; see the notes after them.", "values": {"magnetic_order": "ferromagnetic", "kind_of_order_is_decided_in_this_method": false, "net_moment_μB_per_formula_unit": 1.0, "magnetisation_T": 0.07, "site_moments_μB": {"Cu": 0.76, "F2": 0.06, "F3": 0.06}, "list_of_orders": [{"order": "spins opposed in none of the Cu–Cu pairs at 3.95 Å, all at 5.48 Å and all at 7.74 Å", "energy_meV_per_magnetic_atom": -0.1}, {"order": "spins opposed in none of the Cu–Cu pairs at 3.95 Å, all at 5.48 Å and none at 7.74 Å", "energy_meV_per_magnetic_atom": -0.1}, {"order": "spins opposed in none of the Cu–Cu pairs at 3.95 Å, none at 5.48 Å and all at 7.74 Å", "energy_meV_per_magnetic_atom": 0.0}, {"order": "parallel spins", "energy_meV_per_magnetic_atom": 0}, {"order": "spins opposed in all of the Cu–Cu pairs at 3.95 Å, none at 5.48 Å and all at 7.74 Å", "energy_meV_per_magnetic_atom": 0.4}]}, "structure": {"cell": {"a": 3.951, "b": 5.484, "c": 7.743, "alpha": 84.61, "beta": 88.91, "gamma": 85.35}, "sites": [["Sr", "1a", 0, 0, 0], ["Ca", "2i", 0.489, 0.4789, 0.2587], ["Cu", "1b", 0, 0, 0.5], ["F", "2i", 0.033, 0.3254, 0.7625], ["F", "2i", 0.0556, 0.1805, 0.2841], ["F", "2i", 0.3959, 0.7649, 0.4794], ["F", "2i", 0.506, 0.7377, 0.9827]], "relaxed_in": "r²SCAN", "starting_structure": "a calculated one from the Alexandria database"}, "ground_state": {"method": "r²SCAN", "program": "dft", "energy_above_hull_meV_per_atom": 57}, "notes_on_the_results": {"notes": ["By their coarse meshes of k-points, the list's energies can be several meV off.", "The lowest orders that were compared lie within 1 meV per magnetic atom of each other, so in this method the crystal would order only below about 10 K, if at all, unless other pairs of spins couple more strongly.", "The magnetic order is undecided, since the lowest states are too close to rank with confidence. One of them has opposed spins and no net moment, and the values are for another.", "No state is clearly lower than this one, of those found from nine collinear starts. The list's distances and energies, per Cu, are from rougher runs with fewer k-points, on the structure relaxed from parallel spins. With the full k-points, and relaxed only where that promised a gain, the best other state lies 0.1 meV per Cu lower. That is so slight that parallel spins are shown by convention. In the rougher runs, an opposed order at +0.4 meV per Cu has a gap in r²SCAN that is 0.10 eV wider than parallel spins'. The list leaves out further states, from +0.4 up.", "Without a U, the gap in r²SCAN of a compound with moments on an open d shell can be several times too narrow."]}}